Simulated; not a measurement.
{"formula": "Pd6SnB2", "space_group": "C2/m", "property": "orbital make-up of the electronic states", "method": {"name": "r²SCAN, with Löwdin's projections of the states", "program": "our DFT code", "known_error": "In our tests on 61 crystals, our DFT code and VASP agreed within 0.05 eV on a centre and 1 point on a share nine times in ten, but another choice of orbitals often changes a share by 10 to 60% of itself, and typically moves a centre by 0.1 eV, or by 0.3 for an early metal's d and 0.7 for a metal's p."}, "notes": ["Our DFT code projects the states on free atoms' orbitals, made orthogonal by Löwdin's method, and our own script averages over energy, so counts and shares are approximate.", "A shell's centre is the mean energy of the middle 80% of its filled states, over all its element's atoms, and its marks are the means around their 10% and 90% points. Its count includes its share of the bonds, so a formally empty shell has one too.", "Energies are from the Fermi level, and states are counted down to −12 eV, or −17 for Sn 5s, Sn 5p and B 2p. A shell may have gaps between its marks, so its centre is a mean and needn't be a level. Weight in a distant band can pull a mark far out, and the centre too.", "Densities of states are of both spins, and are converged to about 5%, except beside narrow peaks and in dips. Those at the Fermi level are averaged over about 0.1 eV, so beside a steep edge they take in its tail.", "The rest of the states lies in shells that aren't named, such as most elements' outer s, or in no orbital, as between the atoms. Most metals' empty p shells aren't projected on, so their neighbours' counts and shares take in part of that weight.", "These states are calculated without spin–orbit coupling, which would split Sn 5p."], "values": {"filled_shells": {"Pd 4d": {"electrons_per_atom": 9.2, "centre_eV": -3.54, "lower_mark_eV": -5.9, "upper_mark_eV": -1.8}, "Sn 5s": {"electrons_per_atom": 1.4, "centre_eV": -7.78, "lower_mark_eV": -9.8, "upper_mark_eV": -1.4}, "Sn 5p": {"electrons_per_atom": 2.5, "centre_eV": -3.85, "lower_mark_eV": -6.5, "upper_mark_eV": -0.8}, "B 2p": {"electrons_per_atom": 2.3, "centre_eV": -5.03, "lower_mark_eV": -6.5, "upper_mark_eV": -1.3}}, "states_at_the_fermi_level_per_eV_per_atom": 0.31, "mean_states_per_eV_per_atom_in_ranges_from_the_fermi_level": {"−1.5 to 0 eV": 0.35, "−0.3 to 0 eV": 0.33, "0 to 0.3 eV": 0.3, "0 to 1.5 eV": 0.31}, "shares_at_the_fermi_level_percent": {"Pd 4d": 43, "B 2p": 16, "Sn 5p": 13, "Sn 5s": 4, "the rest": 24}, "states_at_the_fermi_level_per_eV_per_atom_of_its_element": {"Pd 4d": 0.2, "Sn 5s": 0.1, "Sn 5p": 0.36, "B 2p": 0.23}}, "structure": {"cell": {"a": 8.734, "b": 3.203, "c": 9.393, "beta": 97.38}, "sites": [["Pd", "4i", 0.0443, 0, 0.2923], ["Pd", "4i", 0.2648, 0, 0.8689], ["Pd", "4i", 0.3458, 0, 0.4291], ["Sn", "2a", 0, 0, 0], ["B", "4i", 0.3006, 0, 0.6518]], "relaxed_in": "r²SCAN", "starting_structure": "a calculated one from the Alexandria database"}, "ground_state": {"method": "r²SCAN", "program": "our DFT code", "energy_above_hull_meV_per_atom": 71, "magnetic_order": "none"}, "notes_on_the_results": {"notes": ["Within 1.5 eV of the Fermi level the density of states, per eV and atom and averaged over about 0.1 eV, is highest (0.65) at the lower end of that range. Within 1.5 eV of the Fermi level it is lowest (0.26) at +0.60 eV."]}, "run_times": {"this_property": ["Our DFT code, r²SCAN single point with density of states (9 atoms, 576 k-points, 3,388-point k-mesh for the density of states): 55 s on 16 vCPUs (AMD EPYC)."]}}